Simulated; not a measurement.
{"title": "B in place of Ge, by its depth in Cl-covered Ge(001)-2×1", "sort": "surface segregation", "process": "epitaxy on Ge from the vapour, or its doping, pretreatment or contamination", "equation": "B (deep) + Ge (shallow) → B (shallow) + Ge (deep)", "surface": "Cl-covered Ge(001)-2×1: rows of dimers, four to a cell. Each dangling bond bears Cl.", "series": [{"series": "surface segregation, as the crystal changes (dopant: B; face: (001)-2×1; cover: Cl)", "what_changes": "the crystal", "here": "Ge, in a cell of four dimers"}, {"series": "surface segregation, as the dopant changes (crystal: Ge; face: (001)-2×1; cover: Cl; in a cell of four dimers)", "what_changes": "the dopant", "here": "B"}, {"series": "surface segregation, as the cover changes (dopant: B; crystal: Ge; face: (001)-2×1; in a cell of four dimers)", "what_changes": "the cover", "here": "Cl"}, {"series": "surface segregation, as the face changes (dopant: B; crystal: Ge; cover: Cl)", "what_changes": "the face", "here": "(001)-2×1, in a cell of four dimers"}], "method": {"slab": "The slab has 14 atomic layers, and was built at the bulk's r²SCAN+rVV10 lattice constants. Its lowest two layers are held, as is the underside's ending of H. The top's reconstruction and cover were chosen, and weren't tested against others. The dopant was relaxed from the lattice's sites. No other form, such as an interstitial, was searched for. For this record DFT relaxed all but the 32 held atoms of the slab's 136 (BGe₁₁₁H₁₆Cl₈), in a periodic cell of 11.31 by 11.31 Å at 90° (1.28 nm²) that is 35 Å high.", "dft": "Plane-wave PAW DFT in our DFT code, with a cutoff of 510 eV (around which the plane waves fade out), a 2×2 mesh of k-points shifted from Γ by 0.5 and 0.5 of a step, Gaussian smearing of 0.02 eV and a dipole correction. Each gas is one molecule in a box, at the same cutoff. Structures were converged on r²SCAN+rVV10's own forces, to 0.03 eV/Å unless a doubt says otherwise, by our optimiser, in which a learned potential only chooses the next point. Each energy is then a single point with a search for lower electronic states, magnetic ones included. The values in HSE06-D3(BJ), rev-vdW-DF2 and RPBE are such single points on r²SCAN+rVV10's structures, and not those methods' own minima or saddles. RPBE has no dispersion term, so can put a state that dispersion binds, as it does a large adsorbed molecule, far too high.", "search": "Each slab was relaxed by DFT from the built lattice, with no search for rebuilt forms, so a lower form may exist."}, "known_errors": ["This sort of step missed our check against measurements. Against 6 measured segregation enthalpies on Si(001) and Ge(001), r²SCAN+rVV10 was off by 0.29 eV on average (53% of their mean size), and too low in 4. On the same structures the error was 0.30 eV (53%) in HSE06-D3(BJ), 0.26 eV (47%) in rev-vdW-DF2, 0.28 eV (51%) in RPBE. Of 9 differences over 0.3 eV between those cases, r²SCAN+rVV10 had the right sign in 8, and was off by 0.39 eV (72%) on average. The references are all one laboratory's, from growth that may not have reached equilibrium, and no compound was checked.", "On our structures, mostly of non-metals, VASP's single points repeated 133 of r²SCAN+rVV10's barriers to 0.008 eV on average (1% of their mean size), and 159 reaction energies to 0.012 eV (1%). A finer k-mesh moved such values by under 0.01 eV on average (under 1%), and by 0.17 eV at most.", "Segregation energies can depend more on the k-mesh than that average, where the dopant gives a carrier. A dopant can also give its carrier to the surface's own states, and its energy then needn't have levelled off by the deep reference's layer.", "Energies are electronic ones, extrapolated to no smearing, with no zero-point, thermal or entropy terms and no spin–orbit coupling. They hold for this slab and coverage, and the slab's size wasn't varied for this case."], "values": [{"quantity": "segregation energy to the top atomic layer", "definition": "The neutral slab's energy with the B atom there, less that with it in the ninth atomic layer, so it's negative where the shallower site is favoured. There is one B atom to 128 Å² of the face, so neither state is the dilute bulk's. In a covered site the B atom starts bonded to that site's Cl.", "eV": {"r²SCAN+rVV10": -0.04, "HSE06-D3(BJ)": -0.02, "rev-vdW-DF2": -0.08, "RPBE": -0.08}, "agreement": "The slab's 3 methods with dispersion agree on the sign, and span 0.06 eV. RPBE, without dispersion, has the same sign as r²SCAN+rVV10."}, {"quantity": "segregation energy to the second atomic layer", "definition": "As for the value before, at this site.", "eV": {"r²SCAN+rVV10": -0.01, "HSE06-D3(BJ)": -0.01, "rev-vdW-DF2": -0.03, "RPBE": -0.06}, "agreement": "The slab's 3 methods with dispersion agree on the sign, and span 0.02 eV."}, {"quantity": "segregation energy to the third atomic layer (between the dimer rows)", "definition": "As for the value before, at this site.", "eV": {"r²SCAN+rVV10": 0.25, "HSE06-D3(BJ)": 0.25, "rev-vdW-DF2": 0.2, "RPBE": 0.19}, "agreement": "The slab's 3 methods with dispersion agree on the sign, and span 0.05 eV, or 20% of r²SCAN+rVV10's value. RPBE, without dispersion, has the same sign as r²SCAN+rVV10."}, {"quantity": "segregation energy to the third atomic layer (under a dimer row)", "definition": "As for the value before, at this site.", "eV": {"r²SCAN+rVV10": -0.02, "HSE06-D3(BJ)": -0.03, "rev-vdW-DF2": -0.01, "RPBE": -0.02}, "agreement": "The slab's 3 methods with dispersion agree on the sign, and span 0.02 eV."}, {"quantity": "segregation energy to the fourth atomic layer (between the dimer rows)", "definition": "As for the value before, at this site.", "eV": {"r²SCAN+rVV10": 0.18, "HSE06-D3(BJ)": 0.19, "rev-vdW-DF2": 0.16, "RPBE": 0.15}, "agreement": "The slab's 3 methods with dispersion agree on the sign, and span 0.03 eV, or 17% of r²SCAN+rVV10's value. RPBE, without dispersion, has the same sign as r²SCAN+rVV10."}, {"quantity": "segregation energy to the fourth atomic layer (under a dimer row)", "definition": "As for the value before, at this site.", "eV": {"r²SCAN+rVV10": -0.12, "HSE06-D3(BJ)": -0.13, "rev-vdW-DF2": -0.1, "RPBE": -0.11}, "agreement": "The slab's 3 methods with dispersion agree on the sign, and span 0.03 eV, or 25% of r²SCAN+rVV10's value. RPBE, without dispersion, has the same sign as r²SCAN+rVV10."}, {"quantity": "segregation energy to the sixth atomic layer", "definition": "As for the value before, at this site.", "eV": {"r²SCAN+rVV10": -0.01, "HSE06-D3(BJ)": -0.01, "rev-vdW-DF2": -0.01, "RPBE": -0.01}, "agreement": "The slab's 3 methods with dispersion agree on the sign, and span 0.00 eV."}, {"quantity": "segregation energy to the top atomic layer, with that site's Cl gone to the gas as ½ Cl₂", "definition": "The energy of the slab with a bare B atom in its top layer and of half a Cl₂ molecule, less that of the wholly covered slab with the B atom in the ninth atomic layer.", "eV": {"r²SCAN+rVV10": 2.27, "HSE06-D3(BJ)": 2.1, "rev-vdW-DF2": 2.33, "RPBE": 2.0}, "agreement": "The slab's 3 methods with dispersion agree on the sign, and span 0.23 eV, or 10% of r²SCAN+rVV10's value. RPBE, without dispersion, has the same sign as r²SCAN+rVV10."}], "notes": ["In HSE06-D3(BJ) the total moment of 8 of the states doesn't fit the number of electrons, since levels are partly filled over the k-points. A state with a gap may lie lower in that method."], "states": {"about": "All of these are r²SCAN+rVV10's, unless a key names another method. An atom's number is its place in the cell, and a bonded neighbour is any atom within about 1.3 times the sum of the covalent radii, which at a saddle can be a mere contact. Bader's charges are left out where their basins were doubtful, and on a slab with covalent bonds between like atoms, where their signs can mislead. Löwdin's are on another scale, and are too positive by the electrons that their orbitals miss, as their mean shows. A slab's gap and edges are those of the whole thin slab at its k-points, surface states and underside included, so they aren't the material's own. Those points omit Γ, so they can overstate even the slab's gap, and serve only to compare states. Where a molecule has no bound empty level, its LUMO is a state of its box. The dipole is the whole cell's, and is positive where its positive end is on top.", "each": [{"state": "B in the top atomic layer", "formula": "BGe₁₁₁H₁₆Cl₈", "forms_relaxed_by_dft": 1, "bonded_neighbours_Å": {"B6": "Cl135 1.80, Ge12 2.14, Ge13 2.14, Ge8 2.19"}, "loewdin_charges_e": {"B6": -0.38, "mean of all atoms": 0.03}, "gap_eV": {"r²SCAN+rVV10": 0.0, "HSE06-D3(BJ)": 0.0}, "dipole_e_Å": -1.29, "positions_Å": "B6 6.14 6.14 25.13; Ge8 7.69 7.69 25.19; Ge12 7.02 4.53 24.02; Ge13 4.53 7.02 24.02; Cl135 5.65 5.65 26.79"}, {"state": "B in the second atomic layer", "formula": "BGe₁₁₁H₁₆Cl₈", "forms_relaxed_by_dft": 1, "bonded_neighbours_Å": {"B12": "Ge4 2.12, Ge6 2.12, Ge22 2.13, Ge20 2.13"}, "loewdin_charges_e": {"B12": -0.64, "mean of all atoms": 0.03}, "gap_eV": {"r²SCAN+rVV10": 0.0, "HSE06-D3(BJ)": 0.0}, "dipole_e_Å": -1.3, "positions_Å": "Ge4 8.72 3.45 24.97; Ge6 6.28 5.89 24.97; B12 7.19 4.36 23.82; Ge20 5.86 3.03 22.82; Ge22 8.37 5.54 22.50"}, {"state": "B in the third atomic layer (between the dimer rows)", "formula": "BGe₁₁₁H₁₆Cl₈", "forms_relaxed_by_dft": 1, "bonded_neighbours_Å": {"B20": "Ge9 2.16, Ge12 2.16, Ge26 2.17, Ge27 2.17"}, "loewdin_charges_e": {"B20": -0.55, "mean of all atoms": 0.03}, "gap_eV": {"r²SCAN+rVV10": 0.0, "HSE06-D3(BJ)": 0.0}, "dipole_e_Å": -1.24, "positions_Å": "Ge9 4.36 1.53 23.75; Ge12 6.96 4.13 23.75; B20 5.66 2.83 22.61; Ge26 6.91 1.57 21.37; Ge27 4.40 4.08 21.37"}, {"state": "B in the third atomic layer (under a dimer row)", "formula": "BGe₁₁₁H₁₆Cl₈", "forms_relaxed_by_dft": 1, "bonded_neighbours_Å": {"B22": "Ge28 2.12, Ge30 2.12, Ge14 2.13, Ge12 2.13"}, "loewdin_charges_e": {"B22": -0.61, "mean of all atoms": 0.03}, "gap_eV": {"r²SCAN+rVV10": 0.0, "HSE06-D3(BJ)": 0.0}, "dipole_e_Å": -1.21, "positions_Å": "Ge12 7.30 4.47 23.69; Ge14 9.67 6.84 23.69; B22 8.49 5.66 22.37; Ge28 9.72 4.42 21.17; Ge30 7.25 6.89 21.17"}, {"state": "B in the fourth atomic layer (between the dimer rows)", "formula": "BGe₁₁₁H₁₆Cl₈", "forms_relaxed_by_dft": 1, "bonded_neighbours_Å": {"B27": "Ge35 2.15, Ge38 2.15, Ge20 2.17, Ge21 2.17"}, "loewdin_charges_e": {"B27": -0.56, "mean of all atoms": 0.03}, "gap_eV": {"r²SCAN+rVV10": 0.0, "HSE06-D3(BJ)": 0.0}, "dipole_e_Å": -1.2, "positions_Å": "Ge20 5.48 3.00 22.44; Ge21 3.00 5.48 22.44; B27 4.24 4.24 21.16; Ge35 3.02 3.02 19.88; Ge38 5.46 5.46 19.88"}, {"state": "B in the fourth atomic layer (under a dimer row)", "formula": "BGe₁₁₁H₁₆Cl₈", "forms_relaxed_by_dft": 1, "bonded_neighbours_Å": {"B30": "Ge38 2.12, Ge40 2.12, Ge24 2.13, Ge22 2.13"}, "loewdin_charges_e": {"B30": -0.6, "mean of all atoms": 0.03}, "gap_eV": {"r²SCAN+rVV10": 0.0, "HSE06-D3(BJ)": 0.0}, "dipole_e_Å": -1.18, "positions_Å": "Ge22 8.31 5.84 22.21; Ge24 5.84 8.31 22.21; B30 7.07 7.07 20.99; Ge38 5.81 5.81 19.85; Ge40 8.33 8.34 19.85"}, {"state": "B in the sixth atomic layer", "formula": "BGe₁₁₁H₁₆Cl₈", "forms_relaxed_by_dft": 1, "bonded_neighbours_Å": {"B44": "Ge52 2.13, Ge54 2.15, Ge36 2.15, Ge38 2.15"}, "loewdin_charges_e": {"B44": -0.58, "mean of all atoms": 0.03}, "gap_eV": {"r²SCAN+rVV10": 0.0, "HSE06-D3(BJ)": 0.0}, "dipole_e_Å": -1.1, "positions_Å": "Ge36 8.28 2.98 19.49; Ge38 5.81 5.46 19.49; B44 7.05 4.22 18.25; Ge52 5.83 3.00 17.01; Ge54 8.31 5.48 17.06"}, {"state": "B in the ninth atomic layer", "formula": "BGe₁₁₁H₁₆Cl₈", "forms_relaxed_by_dft": 1, "bonded_neighbours_Å": {"B70": "Ge59 2.13, Ge62 2.14, Ge77 2.15, Ge76 2.15"}, "loewdin_charges_e": {"B70": -0.58, "mean of all atoms": 0.03}, "gap_eV": {"r²SCAN+rVV10": 0.0, "HSE06-D3(BJ)": 0.0}, "dipole_e_Å": -0.94, "positions_Å": "Ge59 4.42 4.42 15.22; Ge62 6.90 6.90 15.25; B70 5.66 5.66 14.02; Ge76 6.90 4.42 12.77; Ge77 4.42 6.90 12.77"}, {"state": "B in the top atomic layer, without that site's Cl", "formula": "BGe₁₁₁H₁₆Cl₇", "forms_relaxed_by_dft": 1, "bonded_neighbours_Å": {"B6": "Ge12 2.05, Ge13 2.05, Ge8 2.13"}, "loewdin_charges_e": {"B6": -0.32, "mean of all atoms": 0.03}, "gap_eV": {"r²SCAN+rVV10": 0.68, "HSE06-D3(BJ)": 1.04}, "band_edges_from_the_vacuum_eV": {"r²SCAN+rVV10": {"highest_filled": -6.11, "lowest_empty": -5.43}, "HSE06-D3(BJ)": {"highest_filled": -6.33, "lowest_empty": -5.29}}, "dipole_e_Å": -0.99, "positions_Å": "B6 6.28 6.28 24.58; Ge8 7.74 7.74 25.08; Ge12 7.03 4.46 23.99; Ge13 4.46 7.03 23.99"}, {"state": "Cl₂ in the gas", "formula": "Cl₂", "bonded_neighbours_Å": {"Cl1": "Cl2 1.99"}, "loewdin_charges_e": {"Cl1": 0.05, "mean of all atoms": 0.05}, "homo_lumo_gap_eV": {"r²SCAN+rVV10": 3.47, "HSE06-D3(BJ)": 4.75}}]}, "run_times": ["r²SCAN+rVV10 relaxation in our DFT code, with the learned potential PET-MAD choosing the steps, 8 runs (136 atoms): 385 to 748 s each on 32 vCPUs (AMD EPYC, Intel Xeon).", "r²SCAN+rVV10 single point in our DFT code, with a search for lower electronic states, 8 runs (136 atoms): 281 to 464 s each on 32 vCPUs (AMD EPYC, Intel Xeon).", "r²SCAN+rVV10 relaxation in our DFT code, with the learned potential PET-MAD choosing the steps (135 atoms): 285 s on 16 vCPUs (AMD EPYC).", "r²SCAN+rVV10 single point in our DFT code, with a search for lower electronic states (135 atoms): 485 s on 16 vCPUs (AMD EPYC).", "r²SCAN+rVV10 relaxation of a molecule in our DFT code, with the learned potential PET-MAD choosing the steps (2 atoms): 25 s on 8 vCPUs (AMD EPYC).", "r²SCAN+rVV10 single point of a molecule in our DFT code, with a search for lower electronic states (2 atoms): 19 s on 8 vCPUs (AMD EPYC).", "rev-vdW-DF2 single point in our DFT code, with a search for lower electronic states, 8 runs (136 atoms): 155 to 542 s each on 32 vCPUs (AMD EPYC, Intel Xeon).", "RPBE single point in our DFT code, with a search for lower electronic states, 8 runs (136 atoms): 168 to 227 s each on 32 vCPUs (AMD EPYC, Intel Xeon).", "HSE06-D3(BJ) single point in our DFT code, with a search for lower electronic states, 9 runs (135 to 136 atoms): 35 to 43 s each on one H200.", "rev-vdW-DF2 single point in our DFT code, with a search for lower electronic states (135 atoms): 388 s on 16 vCPUs (AMD EPYC).", "RPBE single point in our DFT code, with a search for lower electronic states (135 atoms): 337 s on 16 vCPUs (AMD EPYC).", "rev-vdW-DF2 single point of a molecule in our DFT code, with a search for lower electronic states (2 atoms): 15 s on 8 vCPUs (Intel Xeon).", "RPBE single point of a molecule in our DFT code, with a search for lower electronic states (2 atoms): 8 s on 8 vCPUs (Intel Xeon).", "HSE06-D3(BJ) single point of a molecule in our DFT code, with a search for lower electronic states (2 atoms): 13 s on 8 vCPUs (Intel Xeon).", "ωB97M-V single point of a molecule in our DFT code, with a search for lower electronic states (2 atoms): 32 s on 8 vCPUs (Intel Xeon)."]}